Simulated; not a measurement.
{"formula": "TlCuZrS3", "space_group": "Cmcm", "property": "electronic permittivity and Born charges", "method": {"name": "HSE06 perturbation theory, with the ions held, on the structure from r²SCAN", "program": "dft", "known_error": "In our tests of HSE06 on 19 crystals without moments, the electronic permittivity was typically 2% from the measured one, and at worst 35% too low."}, "notes": ["Those differ slightly, which adds to the error of any difference between the runs, and can by itself fail a check.", "The indices and the reflectance, at normal incidence, hold well below the gap and above the vibrations, and the polarisability is by Clausius and Mossotti's relation. A single permittivity is a mean over directions, and the single index and the reflectance follow from the mean electronic permittivity. The principal indices are listed lowest first, and the birefringence is their spread.", "Tensors have x along a and y in the plane of a and b, and a Born tensor is that of the atom at its site's listed position, with a row for each direction of the field. An element's sites are numbered in the structure's order.", "The structure's stability wasn't tested in HSE06.", "The values leave out spin–orbit coupling.", "The remaining notes are on the crystal's structure and ground state.", "r²SCAN puts Cu's and Ag's filled d levels too high, so such a compound's gap is typically 0.6 to 1.1 eV too narrow, and can close."], "caution": "Some of these results are doubtful; see the notes after them.", "structure": {"cell": {"a": 3.732, "b": 14.228, "c": 9.809}, "sites": [["Tl", "4c", 0, 0.2567, 0.25], ["Cu", "4c", 0, 0.5375, 0.25], ["Zr", "4a", 0, 0, 0], ["S", "4c", 0, 0.9394, 0.25], ["S", "8f", 0, 0.3787, 0.5519]], "relaxed_in": "r²SCAN", "starting_structure": "a calculated one from the Materials Project"}, "values": {"electronic_permittivity": 8.32, "refractive_index": 2.88, "principal_refractive_indices": [2.662, 2.958, 3.023], "birefringence": 0.361, "reflectance_below_the_gap": 0.235, "electronic_polarisability_Å3_per_formula_unit": 22.1, "electronic_permittivity_tensor": [[8.75, 0, 0], [0, 7.08, 0], [0, 0, 9.14]], "born_charges_e": [{"site": "Tl", "mean": 2.27, "tensor": [[1.82, 0, 0], [0, 3.16, 0], [0, 0, 1.84]]}, {"site": "Cu", "mean": 0.03, "tensor": [[0.09, 0, 0], [0, 0.3, 0], [0, 0, -0.29]]}, {"site": "Zr", "mean": 5.95, "tensor": [[7.26, 0, 0], [0, 3.0, -0.32], [0, 0.03, 7.58]]}, {"site": "S1", "mean": -2.74, "tensor": [[-1.59, 0, 0], [0, -1.78, 0], [0, 0, -4.84]]}, {"site": "S2", "mean": -2.76, "tensor": [[-3.79, 0, 0], [0, -2.34, 0.24], [0, 0.62, -2.15]]}]}, "ground_state": {"method": "r²SCAN", "program": "dft", "energy_above_hull_meV_per_atom": 0, "magnetic_order": "none"}, "notes_on_the_results": {"notes": ["The field's first k-mesh was too coarse, so HSE06's response is from a finer one.", "Where the gap without exact exchange is narrow or closed, as it is here, HSE06's electronic permittivity can be far off."]}, "run_times": {"this_property": ["HSE06 single point (12 atoms, 48 k-points): 20 s on 16 vCPUs (AMD EPYC).", "HSE06 DFPT permittivity and Born charges with their ground state (12 atoms, 48 k-points): 22 min on 32 vCPUs (AMD EPYC).", "r²SCAN DFPT permittivity and Born charges with their ground state (12 atoms, 48 k-points): 91 s on 16 vCPUs (AMD EPYC).", "r²SCAN DFPT permittivity and Born charges with their ground state (12 atoms, 120 k-points, 810-point k-mesh for the density and further k-points of its own for the field's response): 2.0 min on 16 vCPUs (AMD EPYC).", "HSE06 DFPT permittivity and Born charges with their ground state (12 atoms, 144 k-points, further k-points of its own for the field's response): 4.5 min on 32 vCPUs (AMD EPYC).", "Together these used 15 vCPU-hours."]}}